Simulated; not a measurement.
{"formula": "La5Rh2Sn", "space_group": "I4/mcm", "property": "Mössbauer parameters", "of": {"nucleus": "119Sn"}, "method": {"name": "r²SCAN", "program": "dft", "known_error": "In our tests its isomer shifts missed 27 measured ones by 0.12 mm/s on average, and its splittings were typically a quarter off, and too large for tin(II)."}, "notes": ["The parameters are for atoms at rest. Velocities are for the γ ray of 23.87 keV. The splitting has the sign of eQVzz, for the excited level's tabulated quadrupole moment Q of −132 mb (Stone, IAEA, INDC(NDS)-0833, 2021).", "The hyperfine field rests on the calculated magnetic order, leaves out its orbital and dipolar parts, and isn't given as a value. At Sb in Pd₂MnSb it was 15% too large (Phys. Rev. C 13, OSTI 7362589).", "The isomer shift is against CaSnO₃ or SnO₂, from the density at the nucleus by a straight line that is fitted to the measured shifts of 27 sites. How well it ranks similar crystals hasn't been tested.", "Spin–orbit coupling is left out, which can move the gradients at and beside Sn. In our tests it moved some heavy elements' by next to nothing, and Bi's in Bi₂Se₃ by over half.", "The gradients are those of the magnetic state, whose order, uneven filling of the orbitals or slight distortion can give a site a gradient or an asymmetry that the structure's symmetry forbids."], "caution": "The crystal's structure or ground state is in some doubt; see the notes after the results.", "structure": {"cell": {"a": 8.135, "c": 14.093}, "sites": [["La", "4c", 0, 0, 0], ["La", "16l", 0.1603, 0.6603, 0.1345], ["Rh", "8h", 0.3584, 0.8584, 0], ["Sn", "4a", 0, 0, 0.25]], "relaxed_in": "r²SCAN", "starting_structure": "a calculated one from the Alexandria database"}, "values": {"sites": {"Sn": {"isomer_shift_mm_per_s": 1.82, "quadrupole_splitting_mm_per_s": 0.28, "Vzz_1e21_V_per_m2": -3.41, "asymmetry": 0, "Vzz_axis": "along c (towards a neighbouring La)", "contact_hyperfine_field_T": null}}}, "ground_state": {"method": "r²SCAN", "program": "dft", "energy_above_hull_meV_per_atom": 22, "magnetic_order": "ferromagnetic"}, "notes_on_the_results": {"notes": ["At Sn the calculation gives a contact hyperfine field of +0.7 T, counted as positive along the crystal's net spin moment.", "By Löwdin's projections, Sn's valence shell holds 1.38 s and 3.19 p electrons, of which the p orbital along the axis of Vzz holds 1.08 electrons, and the two across it 1.06 each on average. These counts move charge from anions to cations, so they compare only between sites with like neighbours, and to about 0.03 electron. In our tests an imbalance of under 0.2 electron followed the gradient poorly. In a few test crystals an s electron was worth about +3.6 mm/s of shift, and a p electron −0.4.", "The remaining notes are on the crystal's structure and ground state.", "DFT often gives a metal weak moments that the real one lacks, so this one's may not be real."]}, "run_times": {"this_property": ["r²SCAN single point with electric field gradients, 2 runs (16 atoms, spin-polarised): 46 s (200 k-points) and 75 s (432 k-points) on 16 vCPUs (AMD EPYC).", "r²SCAN single point (16 atoms, 200 k-points, spin-polarised): 58 s on 16 vCPUs (AMD EPYC).", "Together these used 48 vCPU-minutes."]}}